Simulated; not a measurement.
{"layers_of": "OH", "formula": "HO", "series": "Only the coverage changes.", "face": "Ti₅Si₃(0001)", "about": "Part of a network of reactions for the thermal atomic layer deposition of Ti5Si3 on itself. The slab was cut from the crystal at rev-vdW-DF2's lattice (a = 7.444, c = 5.105 Å), and is 7.7 Å thick, with its lowest 53% of atoms held and Si and Ti outermost. In rev-vdW-DF2 it had the lowest surface energy of 13 endings of 3 low-index faces that aren't polar, each in its smallest cell, at chemical potentials midway between those of the film's equilibria with its two neighbouring solids. It's a magnet in rev-vdW-DF2, with up to 0.3 μB on an atom, and the learned potentials that proposed its structures take no spin. In rev-vdW-DF2's tests of this slab with Cl, CO and an adatom, a finer k-mesh than the energies' moved an energy of adsorption by up to 0.005 eV (0.2%), and more held layers by 0.08 eV (3.8%), where the percentages are of those energies' mean size. The moments lie in the slab's held underside, and the calculated crystal has none. They vary by a few μB a cell with the method and the k-mesh, at little cost in energy. r²SCAN+rVV10 would make the clean slab a stronger magnet, and 10 meV an atom lower than without spin, but that state isn't used.", "method": "Plane-wave PAW DFT in our DFT code. rev-vdW-DF2 made the structures and vibrations, from starts that learned potentials proposed, and r²SCAN+rVV10, optB88-vdW and RPBE are single points on those structures. optB88-vdW is close kin to rev-vdW-DF2, so their agreement shows little. RPBE has no dispersion, so it binds large fragments too weakly, to the slab and to each other. A star marks what is adsorbed. Energies are electronic, with no zero-point energy unless they say so. PET-MAD ran with D3 dispersion. The slab is Ti54Si36, with its lowest 48 atoms held, in a cell of 1.44 nm² by 25 Å, with a dipole correction. Its k-mesh is 2×2 shifted for structures and 3×3 shifted for energies, which are extrapolated from a Gaussian smearing of 0.2 eV. Each energy had a search for lower electronic states. rev-vdW-DF2's also tested for a magnet, and the other methods have spin only where it found one. Each layer is the lowest that was found with every copy whole and touching the slab, and with no atom of the slab over about 1.8 Å from its site. It has to repeat with the cell, so an order that doesn't fit is missed. Copies may not come within bonding distance, of about 1.25 single bonds, except by metal, Si or B atoms, or as bare P. Nothing here tests a layer against breaking up, or against a compound of the film.", "known_errors": ["Against 9 binding energies of H, O and small molecules on Ru, Rh and Ir, derived from measurements, the mean absolute error was 0.33 eV (29% of the mean size) in rev-vdW-DF2, 0.49 (43%) in r²SCAN+rVV10, 0.33 (29%) in optB88-vdW and 0.29 (25%) in RPBE. In rev-vdW-DF2, all of them were too strong. RPBE's error is mostly that of NH₃ and two alkanes, which it binds too weakly or not at all. In rev-vdW-DF2, 7 differences between them of over 0.2 eV (0.61 on average) were 25% off, and 100% had the right sign. So rev-vdW-DF2 missed our pass mark (0.2 eV and 25%, with differences under 50% off and 85% right in sign). Trends between faces are barely tested. No measured case had a halogen, a precursor or a large ligand, or was on Mo or a compound.", "Against the 7 densest layers seen in vacuum on Ru and Rh, the mean absolute error was 0.10 of a layer (17% of the mean size) in rev-vdW-DF2, 0.14 (23%) in r²SCAN+rVV10, 0.10 (17%) in optB88-vdW and 0.08 (14%) in RPBE. Ours end where one more molecule binds by under 30 kT, partly at assumed temperatures, and Cl's and Br's were 56% and 31% too dense in rev-vdW-DF2, though slow sticking may limit the measured ones. Against 2 measured falls of binding with coverage on Ru, the mean absolute error was 0.18 eV (41% of the mean size) in rev-vdW-DF2, 0.15 (34%) in r²SCAN+rVV10, 0.18 (40%) in optB88-vdW and 0.07 (16%) in RPBE. So rev-vdW-DF2 met our pass mark (20% in the layers, and 0.2 eV and 50% in the falls). No measured case was of a large ligand, or on Mo or a compound.", "For 42 random fragments and faces, a search twice as long from another seed differed by 0.010 eV a copy on average over 216 counts (4% of their mean change with coverage), and 0.24 at worst, where no atom of the slab had moved by over 0.8 Å. Where one had, it was 0.037 eV a copy on average over 69 counts (11% of their mean change with coverage), and 0.23 at worst.", "In 54 random cases with no spin in the narrower cells, VASP's r²SCAN+rVV10 gave the changes in a copy's mean energy with coverage within 0.011 eV of this program's on average (2.4% of their mean size), and 0.05 eV at worst."], "search": "At each count the learned potential PET-MAD began 64 to 112 relaxations, of ordered and random arrangements and of changes to the lowest. Another learned potential also ranked the lowest, with short anneals. DFT relaxed up to 4 of each count, and a lower one may exist.", "reaction": "H2O(g) → OH* + 0.5 H2(g)", "how_to_read": "A further copy's energy is the mean for those added since the row before. Structures have z from the clean slab's highest atom. Distances between copies leave out H. Only the last listed copy vibrates, with everything else still, and it needn't be a typical one.", "clean_face_in_rev-vdW-DF2": {"sides_Å": [[12.89, 0.0], [-6.45, 11.17]], "repeats_of_its_smallest_cell": 3, "work_function_eV": 4.54, "highest_atoms_Å": "Ti 4.30 7.44 -1.13; Ti 4.30 0.00 -1.13; Ti -2.15 3.72 -1.13; Ti 2.15 3.72 -1.13; Ti -4.30 7.44 -1.14; Ti 8.60 0.00 -1.13; Ti 0.00 5.57 -0.20; Ti 6.45 9.29 -0.20; Ti 6.45 1.84 -0.20; Ti 4.82 4.66 -0.20; Ti -1.62 8.38 -0.20; Ti 11.27 0.94 -0.21; Ti 1.63 8.38 -0.20; Ti 1.63 0.94 -0.20; Ti 8.08 4.66 -0.20; Si 0.00 2.87 0.00; Si 6.45 6.60 0.00; Si 0.00 10.32 0.00; Si 2.49 6.01 0.00; Si -3.96 9.73 0.00; Si 8.94 2.28 0.00; Si 3.96 9.73 0.00; Si 3.96 2.28 0.00; Si -2.49 6.01 0.00"}, "layers": [{"copies": 1, "per_nm²": 0.7, "each_further_copy_eV": {"rev-vdW-DF2": -2.38, "r²SCAN+rVV10": -2.5, "optB88-vdW": -2.41, "RPBE": -1.76, "range": "0.74 eV, 33% of their mean size (0.12 eV without RPBE)", "signs": "agree"}, "in_rev-vdW-DF2": {"copies_by_their_bonds": {"O to 3 Ti": 1}, "bonds_to_the_slab_Å": {"O–Ti": "2.12"}, "mean_bader_charge_e": -0.72, "work_function_eV": 4.19, "moment_of_the_cell_μB": {"clean": 2.07, "with_it": 3.59}, "largest_move_of_a_slab_atom_Å": 0.18, "the_last_copy's_wavenumbers_cm-1": "318 319 356 530 534 3649", "structure_Å": "O 6.45 3.72 0.94; H 6.45 3.72 1.92"}}, {"copies": 3, "per_nm²": 2.1, "each_further_copy_eV": {"rev-vdW-DF2": -2.32, "r²SCAN+rVV10": -2.45, "optB88-vdW": -2.36, "RPBE": -1.69, "range": "0.76 eV, 34% of their mean size (0.13 eV without RPBE)", "signs": "agree"}, "mean_of_all_copies_eV": {"rev-vdW-DF2": -2.34, "r²SCAN+rVV10": -2.47, "optB88-vdW": -2.38, "RPBE": -1.71}, "in_rev-vdW-DF2": {"copies_by_their_bonds": {"O to 3 Ti": 3}, "bonds_to_the_slab_Å": {"O–Ti": "2.12"}, "to_the_nearest_other_copy_Å": "7.44", "work_function_eV": 3.52, "moment_of_the_cell_μB": {"clean": 2.07, "with_it": 1.26}, "largest_move_of_a_slab_atom_Å": 0.14, "the_last_copy's_wavenumbers_cm-1": "325 326 359 514 519 3668", "structure_Å": "O 0.00 0.00 0.97; H 0.00 0.00 1.95; O 6.45 3.72 0.97; H 6.45 3.72 1.95; O 0.00 7.44 0.97; H 0.00 7.44 1.95"}}, {"copies": 4, "per_nm²": 2.8, "each_further_copy_eV": {"rev-vdW-DF2": -1.22, "r²SCAN+rVV10": -1.31, "optB88-vdW": -1.29, "RPBE": -0.86, "range": "0.45 eV, 38% of their mean size (0.09 eV without RPBE)", "signs": "agree"}, "mean_of_all_copies_eV": {"rev-vdW-DF2": -2.06, "r²SCAN+rVV10": -2.18, "optB88-vdW": -2.11, "RPBE": -1.5}, "in_rev-vdW-DF2": {"copies_by_their_bonds": {"O to 3 Ti": 3, "O to 1 Ti": 1}, "bonds_to_the_slab_Å": {"O–Ti": "1.88 to 2.20"}, "to_the_nearest_other_copy_Å": "2.53 to 6.73", "work_function_eV": 3.69, "moment_of_the_cell_μB": {"clean": 2.07, "with_it": 1.26}, "largest_move_of_a_slab_atom_Å": 0.38, "the_last_copy_is_bonded": "O to 3 Ti", "the_last_copy's_wavenumbers_cm-1": "258 359 432 622 762 3421", "structure_Å": "O 6.45 9.07 2.03; H 6.46 8.21 2.48; O 6.45 3.71 0.98; H 6.45 3.69 1.95; O 0.00 7.46 0.98; H 0.00 7.45 1.95; O 0.00 0.21 1.00; H 0.00 -0.21 1.89"}}, {"copies": 6, "per_nm²": 4.2, "each_further_copy_eV": {"rev-vdW-DF2": -1.22, "r²SCAN+rVV10": -1.3, "optB88-vdW": -1.3, "RPBE": -0.87, "range": "0.43 eV, 37% of their mean size (0.08 eV without RPBE)", "signs": "agree"}, "mean_of_all_copies_eV": {"rev-vdW-DF2": -1.78, "r²SCAN+rVV10": -1.89, "optB88-vdW": -1.84, "RPBE": -1.29}, "in_rev-vdW-DF2": {"copies_by_their_bonds": {"O to 1 Ti": 3, "O to 3 Ti": 3}, "bonds_to_the_slab_Å": {"O–Ti": "1.88 to 2.21"}, "to_the_nearest_other_copy_Å": "2.52", "mean_bader_charge_e": -0.64, "work_function_eV": 4.0, "moment_of_the_cell_μB": {"clean": 2.07, "with_it": 1.15}, "largest_move_of_a_slab_atom_Å": 0.4, "the_last_copy_is_bonded": "O to 3 Ti", "the_last_copy's_wavenumbers_cm-1": "255 360 435 655 776 3386", "structure_Å": "O 0.00 5.34 2.05; H 0.00 4.50 2.54; O 6.45 9.06 2.05; H 6.45 8.22 2.54; O 6.45 1.62 2.05; H 6.45 0.78 2.54; O 0.00 7.64 1.01; H 0.00 7.20 1.90; O 6.45 11.36 1.01; H 6.45 10.93 1.90; O 6.45 3.92 1.01; H 6.45 3.48 1.90"}}, {"copies": 9, "per_nm²": 6.3, "each_further_copy_eV": {"rev-vdW-DF2": -0.97, "r²SCAN+rVV10": -1.03, "optB88-vdW": -1.07, "RPBE": -0.57, "range": "0.50 eV, 55% of their mean size (0.10 eV without RPBE)", "signs": "agree"}, "mean_of_all_copies_eV": {"rev-vdW-DF2": -1.51, "r²SCAN+rVV10": -1.6, "optB88-vdW": -1.58, "RPBE": -1.05}, "in_rev-vdW-DF2": {"copies_by_their_bonds": {"O to 1 Ti": 5, "O to 3 Ti": 3, "O to 1 Si and 1 Ti": 1}, "bonds_to_the_slab_Å": {"O–Si": "1.77", "O–Ti": "1.84 to 2.20"}, "to_the_nearest_other_copy_Å": "2.48 to 2.62", "mean_bader_charge_e": -0.63, "work_function_eV": 4.19, "moment_of_the_cell_μB": {"clean": 2.07, "with_it": 1.06}, "largest_move_of_a_slab_atom_Å": 0.47, "the_last_copy_is_bonded": "O to 1 Ti", "the_last_copy's_wavenumbers_cm-1": "104 177 312 475 546 3731", "structure_Å": "O 1.95 8.69 2.05; H 2.77 9.03 2.43; O 8.42 4.94 2.06; H 9.28 5.20 2.43; O 6.40 1.39 2.04; H 6.53 0.52 2.44; O -4.07 10.65 1.52; H -4.75 10.15 2.05; O 6.65 9.05 1.99; H 6.71 8.16 2.38; O 6.30 3.79 1.03; H 6.36 3.73 2.01; O 6.35 11.29 0.97; H 6.26 10.92 1.88; O -0.11 7.49 1.01; H -0.06 7.44 1.99; O -0.16 5.14 2.04; H -0.10 4.24 2.42"}}, {"copies": 12, "per_nm²": 8.3, "mean_of_all_copies_eV": {"rev-vdW-DF2": -1.36, "r²SCAN+rVV10": -1.45, "optB88-vdW": -1.42, "RPBE": -0.85}, "in_rev-vdW-DF2": {"copies_by_their_bonds": {"O to 1 Si and 1 Ti": 5, "O to 1 Ti": 3, "O to 3 Ti": 3, "O to 1 Si and 2 Ti": 1}, "bonds_to_the_slab_Å": {"O–Si": "1.73 to 1.82", "O–Ti": "1.88 to 2.46"}, "to_the_nearest_other_copy_Å": "2.48 to 2.69", "mean_bader_charge_e": -0.72, "work_function_eV": 3.74, "moment_of_the_cell_μB": {"clean": 2.07, "with_it": 1.14}, "largest_move_of_a_slab_atom_Å": 1.1, "the_last_copy_is_bonded": "O to 3 Ti", "the_last_copy's_wavenumbers_cm-1": "370 403 483 580 831 3527", "structure_Å": "O 8.26 4.60 1.92; H 8.97 5.13 2.33; O 5.08 1.53 1.97; H 5.36 0.61 2.14; O 3.51 3.33 0.90; H 2.88 3.67 1.57; O 6.61 8.90 1.99; H 6.75 8.01 2.35; O 2.35 1.25 1.81; H 2.40 0.45 2.36; O 3.95 10.83 1.51; H 3.07 11.19 1.74; O -2.35 6.87 1.48; H -1.64 6.38 1.98; O -0.19 5.29 2.00; H -0.35 4.39 2.33; O 0.12 7.53 0.95; H 0.24 7.27 1.89; O 6.37 11.17 0.95; H 6.27 10.96 1.90; O 8.15 1.87 1.46; H 8.21 2.71 1.98; O 6.24 3.65 0.85; H 6.31 3.72 1.82"}}, {"copies": 15, "per_nm²": 10.4, "mean_of_all_copies_eV": {"rev-vdW-DF2": -1.22, "r²SCAN+rVV10": -1.3, "optB88-vdW": -1.29, "RPBE": -0.71}, "in_rev-vdW-DF2": {"copies_by_their_bonds": {"O to 1 Si and 1 Ti": 6, "O to 1 Ti": 4, "O to 3 Ti": 3, "O to 1 Si and 2 Ti": 1, "O to 1 Si": 1}, "bonds_to_the_slab_Å": {"O–Si": "1.66 to 1.80", "O–Ti": "1.96 to 2.29"}, "to_the_nearest_other_copy_Å": "2.41 to 2.69", "mean_bader_charge_e": -0.73, "work_function_eV": 4.04, "moment_of_the_cell_μB": {"clean": 2.07, "with_it": 1.07}, "largest_move_of_a_slab_atom_Å": 1.26, "the_last_copy_is_bonded": "O to 1 Ti", "the_last_copy's_wavenumbers_cm-1": "146 236 472 495 665 3686", "structure_Å": "O -0.77 9.68 1.54; H -0.16 9.36 2.23; O 3.00 7.15 0.81; H 3.57 7.69 1.44; O 0.26 7.29 0.85; H 0.42 7.15 1.81; O 4.46 9.25 1.36; H 4.42 10.09 1.91; O 10.79 0.74 1.83; H 9.89 1.00 2.09; O 2.01 5.40 2.57; H 1.05 5.12 2.53; O 8.19 1.91 1.44; H 8.26 2.76 1.95; O -2.35 6.88 1.48; H -1.66 6.32 1.97; O -6.43 11.14 0.90; H -6.56 11.20 1.87; O 4.36 5.16 1.70; H 4.36 4.58 2.48; O 7.16 8.89 1.93; H 7.59 8.03 2.07; O -0.50 5.07 1.92; H -0.91 4.20 2.07; O -3.94 10.68 1.35; H -4.59 10.14 1.90; O 6.39 3.64 0.92; H 6.65 3.95 1.83; O 8.32 4.69 1.92; H 8.98 5.27 2.34"}}, {"copies": 18, "per_nm²": 12.5, "mean_of_all_copies_eV": {"rev-vdW-DF2": -1.13, "r²SCAN+rVV10": -1.21, "optB88-vdW": -1.2, "RPBE": -0.63}, "in_rev-vdW-DF2": {"copies_by_their_bonds": {"O to 1 Si and 1 Ti": 7, "O to 1 Ti": 6, "O to 3 Ti": 3, "O to 1 Si": 1, "O to 1 Si and 2 Ti": 1}, "bonds_to_the_slab_Å": {"O–Si": "1.65 to 1.83", "O–Ti": "1.87 to 2.39"}, "to_the_nearest_other_copy_Å": "2.42 to 2.76", "mean_bader_charge_e": -0.71, "work_function_eV": 4.49, "moment_of_the_cell_μB": {"clean": 2.07, "with_it": 1.09}, "largest_move_of_a_slab_atom_Å": 1.34, "the_last_copy_is_bonded": "O to 1 Ti", "the_last_copy's_wavenumbers_cm-1": "232 284 408 610 658 3671", "structure_Å": "O 1.67 8.97 1.83; H 2.11 9.80 2.07; O 8.40 4.87 1.89; H 9.06 5.49 2.24; O 5.72 1.29 1.98; H 5.42 0.37 2.16; O -3.87 10.50 1.42; H -4.56 9.93 1.92; O 7.18 8.82 1.94; H 7.56 7.94 2.10; O 6.50 3.72 0.93; H 6.57 4.00 1.87; O 6.53 11.12 0.92; H 6.36 11.21 1.88; O 0.24 7.21 0.82; H 0.40 7.25 1.79; O 2.01 5.24 2.53; H 1.03 5.02 2.49; O 4.37 4.97 1.70; H 4.33 4.26 2.37; O 10.89 0.79 1.82; H 10.02 1.15 2.12; O -2.33 6.85 1.44; H -1.65 6.31 1.93; O 2.85 1.94 1.41; H 3.28 1.28 1.99; O -0.76 9.64 1.44; H 0.09 9.33 1.92; O 3.10 6.99 0.81; H 3.48 7.52 1.55; O 4.56 9.29 1.33; H 4.54 10.12 1.89; O 8.43 2.07 1.56; H 8.47 2.95 2.02; O -0.52 4.99 1.88; H -0.93 4.13 2.01"}}, {"copies": 21, "per_nm²": 14.6, "mean_of_all_copies_eV": {"rev-vdW-DF2": -1.05, "r²SCAN+rVV10": -1.12, "optB88-vdW": -1.12, "RPBE": -0.52}, "in_rev-vdW-DF2": {"copies_by_their_bonds": {"O to 1 Si and 1 Ti": 8, "O to 1 Ti": 6, "O to 3 Ti": 3, "O to 1 Si": 2, "O to 1 Si and 2 Ti": 2}, "bonds_to_the_slab_Å": {"O–Si": "1.65 to 1.85", "O–Ti": "1.89 to 2.40"}, "to_the_nearest_other_copy_Å": "2.47 to 2.73", "mean_bader_charge_e": -0.72, "work_function_eV": 4.29, "moment_of_the_cell_μB": {"clean": 2.07, "with_it": 1.0}, "largest_move_of_a_slab_atom_Å": 1.36, "the_last_copy_is_bonded": "O to 1 Si and 1 Ti", "the_last_copy's_wavenumbers_cm-1": "217 317 481 802 859 3249", "structure_Å": "O 1.75 8.91 1.85; H 2.31 9.65 2.13; O 8.33 5.15 1.88; H 9.11 5.66 2.16; O 5.92 1.36 1.82; H 5.71 0.44 2.08; O -3.88 10.75 1.91; H -4.61 10.28 2.45; O 6.92 9.50 2.61; H 6.39 9.23 3.39; O 6.56 3.69 0.86; H 6.49 3.78 1.83; O -6.28 10.94 0.61; H -6.34 10.97 1.61; O 0.27 7.24 0.80; H 0.39 7.25 1.77; O 1.99 5.19 2.52; H 1.00 5.04 2.46; O 4.33 4.76 1.63; H 4.23 3.94 2.15; O 11.14 0.83 1.81; H 10.33 1.29 2.15; O -2.36 6.98 1.35; H -1.70 6.40 1.86; O 3.13 2.12 1.37; H 3.50 1.43 1.97; O -0.59 9.70 1.37; H 0.29 9.39 1.82; O 3.12 6.89 0.81; H 3.40 7.40 1.61; O 4.51 9.44 1.45; H 4.56 10.36 1.88; O 8.84 2.29 1.79; H 8.79 3.21 2.13; O -0.58 5.14 1.82; H -1.00 4.29 2.01; O -4.44 8.50 0.77; H -4.02 7.89 1.43; O 0.41 2.25 1.44; H -0.40 1.79 1.84; O 6.31 6.98 1.48; H 7.02 6.50 1.98"}}], "denser_layers": "With 22 copies PET-MAD's relaxations left no such layer: two copies came within bonding distance (32 starts). DFT didn't try that count. So the last row is where the search ended, and a real layer may saturate before or after it.", "whether_the_methods_agree_on_further_copies": {"margin_eV": 0.05, "on_each_member's_sign": {"agree": 5, "disagree": 0}, "on_each_pair's_order": {"agree": 8, "disagree": 0, "too_close_to_tell": 2}}, "doubts": ["Some of these results are doubtful; see the notes after them."], "notes_on_the_results": {"doubts": ["The layer of 1 has no spin in r²SCAN+rVV10, which would make the slab a stronger magnet. Its energy includes rev-vdW-DF2's change with spin less the clean slab's, of -0.04 eV.", "The layer of 1 had the program's warning on its electronic state: changed order, unconfirmed state.", "The layer of 3 has no spin in r²SCAN+rVV10, which would make the slab a stronger magnet. Its energy includes rev-vdW-DF2's change with spin less the clean slab's, of 0.00 eV.", "The layer of 4 has no spin in r²SCAN+rVV10, which would make the slab a stronger magnet. Its energy includes rev-vdW-DF2's change with spin less the clean slab's, of 0.00 eV.", "The layer of 4 had the program's warning on its electronic state: unconfirmed state.", "The layer of 6 has no spin in r²SCAN+rVV10, which would make the slab a stronger magnet. Its energy includes rev-vdW-DF2's change with spin less the clean slab's, of -0.01 eV.", "The layer of 9 has no spin in r²SCAN+rVV10, which would make the slab a stronger magnet. Its energy includes rev-vdW-DF2's change with spin less the clean slab's, of -0.01 eV.", "The layer of 12 has no spin in r²SCAN+rVV10, which would make the slab a stronger magnet. Its energy includes rev-vdW-DF2's change with spin less the clean slab's, of -0.01 eV.", "The layer of 15 has no spin in r²SCAN+rVV10, which would make the slab a stronger magnet. Its energy includes rev-vdW-DF2's change with spin less the clean slab's, of 0.00 eV.", "The layer of 15 had the program's warning on its electronic state: unconfirmed state.", "The layer of 18 has no spin in r²SCAN+rVV10, which would make the slab a stronger magnet. Its energy includes rev-vdW-DF2's change with spin less the clean slab's, of 0.00 eV.", "The layer of 21 has no spin in r²SCAN+rVV10, which would make the slab a stronger magnet. Its energy includes rev-vdW-DF2's change with spin less the clean slab's, of 0.00 eV.", "The layer of 21 had the program's warning on its electronic state: unconfirmed state.", "With 12, 15, 18, 21 in the cell, atoms of the slab move by up to 1.4 Å, which the listed structures don't show. So those energies include a lifting of atoms or a rebuilding of the face, which wasn't searched for itself. They can lie several eV a cell above the lowest, so no further copy's energy is listed between such a row and the next."]}, "run_times": ["a search for a fragment's layers with the learned potential PET-MAD (138 atoms): 5,338 s on 16 vCPUs (AMD EPYC).", "anneals by molecular dynamics, and relaxations with a learned potential, and not DFT, 9 runs (92 to 132 atoms): 102 to 142 s each on one shared H100.", "relaxations with a learned potential, and not DFT, 9 runs (92 to 132 atoms): 1 to 4 s each on one shared H100.", "rev-vdW-DF2 relaxation of a slab in our DFT code, 32 runs (90 to 132 atoms): 360 to 1,677 s each on 16 vCPUs (AMD EPYC, Intel Xeon).", "rev-vdW-DF2 single point on a slab in our DFT code, with a search for lower electronic states, 15 runs (90 to 132 atoms): 38 to 9,352 s each on 16 vCPUs (AMD EPYC, Intel Xeon).", "r²SCAN+rVV10 single point on a slab in our DFT code, with a search for lower electronic states, 10 runs (90 to 132 atoms): 221 to 786 s each on 16 vCPUs (AMD EPYC, Intel Xeon).", "optB88-vdW single point on a slab in our DFT code, with a search for lower electronic states, 4 runs (90 to 98 atoms): 660 to 2,219 s each on 16 vCPUs (AMD EPYC, Intel Xeon).", "RPBE single point on a slab in our DFT code, with a search for lower electronic states, 4 runs (90 to 98 atoms): 995 to 2,684 s each on 16 vCPUs (AMD EPYC, Intel Xeon).", "rev-vdW-DF2 force constants of an adsorbate by finite differences in our DFT code, 9 runs (92 to 132 atoms): 506 to 985 s each on 16 vCPUs (AMD EPYC, Intel Xeon).", "rev-vdW-DF2 single point on a slab in our DFT code, with a search for lower electronic states, 6 runs (102 to 132 atoms): 451 to 2,910 s each on 32 vCPUs (AMD EPYC, Intel Xeon).", "optB88-vdW single point on a slab in our DFT code, with a search for lower electronic states, 6 runs (102 to 132 atoms): 363 to 666 s each on 32 vCPUs (AMD EPYC, Intel Xeon).", "RPBE single point on a slab in our DFT code, with a search for lower electronic states, 6 runs (102 to 132 atoms): 455 to 790 s each on 32 vCPUs (AMD EPYC)."]}